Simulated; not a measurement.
{"formula": "BN", "space_group": "R3m", "property": "phonon spectrum", "method": {"name": "harmonic phonons by finite displacements in r²SCAN+rVV10", "program": "The DFT code for the forces and phonopy 4.13 for the interpolation, with our own scripts for the force constants and sums", "known_error": "In our tests of r²SCAN on insulators without moments, the highest optical frequency at Γ, without any longitudinal shift, was typically 1.3% from the measured one (91 crystals) and the entropy at 298 K 1.2% (62), with nine in ten within about 6 and 4%, but one soft polar mode was 30% too low."}, "notes": ["The force constants are from frozen waves at 35 distinct wavevectors, on a superlattice that is at least 17 Å across.", "The LO–TO splitting is from Born charges and ε∞ found by perturbation theory with r²SCAN.", "The optical frequencies at Γ are without the shift of the longitudinal modes.", "The sums over the modes are given whether or not the crystal survives to each temperature, and leave out anharmonicity and thermal expansion.", "An instability between the calculated wavevectors could be missed, as could a weak one to a uniform strain.", "The Debye temperature is that of a Debye spectrum with the same mean frequency, and can lie far from the usual one, which rests on the sound waves.", "The dispersion's lines are in the reciprocal axes of the conventional cell, and run from Γ up to the wave that doubles the primitive cell. A point with * is interpolated, which is least sure for the lowest branches, and can make a real mode imaginary. At ζ = 0 the longitudinal modes have their shift for that direction.", "Wavevectors q are in the reciprocal axes of the conventional cell.", "The remaining notes are on the crystal's structure and ground state.", "The gap in r²SCAN+rVV10 is typically 20 to 30% too narrow, by our tests."], "values": {"has_imaginary_modes": false, "highest_frequency_cm-1": 1622, "optical_frequencies_at_gamma_cm-1": [764, 1372, 1372], "highest_longitudinal_frequency_at_gamma_cm-1": 1622, "frequencies_at_zone_boundary_cm-1": {"q = (0, 0, 3/2)": [54, 54, 132, 821, 1374, 1374], "q = (1/2, 0, 1/2)": [311, 560, 624, 1177, 1267, 1323], "q = (0, 1/2, 1)": [331, 563, 646, 1175, 1269, 1305]}, "dispersion_cm-1": {"(ζ, 0, 0)": {"ζ = 0": [0, 0, 0, 764, 1372, 1622], "ζ = 3/8": [249, 525, 661, 1006, 1281, 1435], "ζ = 3/4": [158, 415, 721, 757, 1316, 1489], "ζ = 9/8": [119, 237, 378, 801, 1356, 1470], "ζ = 3/2": [331, 563, 646, 1175, 1269, 1305]}, "(ζ, ζ, 0)": {"ζ = 0": [0, 0, 0, 764, 1372, 1622], "ζ = 1/6*": [162, 534, 701, 771, 1304, 1507], "ζ = 1/4": [281, 630, 757, 992, 1280, 1346], "ζ = 1/3*": [327, 601, 892, 1076, 1196, 1288], "ζ = 1/2": [331, 563, 646, 1175, 1269, 1305]}, "(0, 0, ζ)": {"ζ = 0": [0, 0, 0, 828, 1372, 1372], "ζ = 3/8*": [43, 43, 47, 827, 1372, 1372], "ζ = 3/4": [38, 38, 94, 824, 1373, 1373], "ζ = 9/8*": [32, 32, 124, 821, 1375, 1375], "ζ = 3/2": [54, 54, 132, 821, 1374, 1374]}}, "density_of_states": {"bin_width_cm-1": 100, "percent_of_modes": [1, 6, 7, 6, 3, 6, 14, 10, 4, 3, 4, 3, 14, 11, 6, 3, 0]}, "mean_frequency_cm-1": 841, "mean_frequency_by_element_cm-1": {"B": 908, "N": 774}, "debye_temperature_of_the_mean_frequency_K": 1614, "widest_gap_cm-1": 18, "branch_groups": [{"branches": 4, "range_cm-1": [0, 1177], "kinetic_energy_percent": {"N": 56, "B": 44}}, {"branches": 2, "range_cm-1": [1195, 1622], "kinetic_energy_percent": {"B": 61, "N": 39}}], "zero_point_energy_meV_per_atom": 156.4, "vibrational_free_energy_meV_per_atom": {"50 K": 156, "100 K": 156, "200 K": 153, "298 K": 148, "600 K": 110, "1000 K": 19}, "vibrational_entropy_J_per_K_mol_atoms": {"50 K": 0.3, "100 K": 1.3, "200 K": 4.0, "298 K": 7.2, "600 K": 16.7, "1000 K": 26.8}, "isochoric_heat_capacity_J_per_K_mol_atoms": {"50 K": 0.7, "100 K": 2.4, "200 K": 6.1, "298 K": 9.7, "600 K": 17.5, "1000 K": 21.6}, "isochoric_specific_heat_at_298_K_J_per_g_K": 0.781, "mean_on_site_force_constant_N_per_m": {"B": 633, "N": 656}, "rms_displacement_along_one_axis_at_298_K_Å": {"B": 0.079, "N": 0.084}, "rms_displacement_along_one_axis_at_0_K_Å": {"B": 0.052, "N": 0.052}, "rms_displacement_by_axis_at_298_K_Å": {"B": {"c": 0.116, "perpendicular to c": 0.051}, "N": {"c": 0.127, "perpendicular to c": 0.049}}}, "measured": ["Measured on BN (phase not stated): Debye temperature 600 K (calorimetric, for T near half the Debye temperature, specific heat).", "Measured on BN (zincblende, F-43m): Debye temperature 1700 K (derived from infrared spectrum, infrared spectroscopy).", "Measured: heat capacity 20.71 J/(mol K), or 10.36 J/(K·mol of atoms) (r-BN, 300 K).", "Measured: heat capacity 20.71 J/(mol K) (r-BN, 300 K).", "Measured: highest zone-centre phonon 1366 cm⁻¹ (rhombohedral, ABC stacking, powder, Raman spectroscopy).", "Measured on BN (phase not stated): standard entropy 14.8 J/(mol K) (298 K).", "Measured on BN (hexagonal, P63/mmc): standard entropy 7.4 J/(K·mol of atoms) (298 K).", "Measured on BN (phase not stated): standard entropy 14.79 J/(mol K) (298 K).", "Measured on BN (zincblende, F-43m): zone-centre LO phonon 161.7 meV.", "Measured on BN (cubic, F-43m): zone-centre LO phonon 1306 cm⁻¹ (298 K, Raman scattering).", "Measured on BN (cubic, F-43m): zone-centre LO phonon 1305 cm⁻¹ (zero-pressure intercept of linear pressure fit, Raman spectroscopy)."], "structure": {"cell": {"a": 2.5, "c": 9.759}, "sites": [["B", "3a", 0, 0, 0], ["N", "3a", 0, 0, 0.333]], "relaxed_in": "r²SCAN+rVV10", "starting_structure": "a calculated one from the Materials Project"}, "ground_state": {"method": "r²SCAN+rVV10", "program": "dft", "energy_above_hull_meV_per_atom": 0, "magnetic_order": "none"}, "notes_on_the_results": {"notes": ["The zone's boundary is listed only where a wave doubles the cell. The softest mode there has 56% of its kinetic energy on N and 44% on B, and moves the atoms mostly perpendicular to c."]}, "run_times": {"this_property": ["r²SCAN+rVV10 single point, 49 runs: from 5 s (2 atoms, 1,024 k-points) to 12 s (8 atoms, 256 k-points) on 4 vCPUs (AMD EPYC), summing to 7.2 min.", "r²SCAN+rVV10 single point, 104 runs (16 atoms, 128 k-points): 4 to 10 s each on 16 vCPUs (AMD EPYC), summing to 11 min.", "r²SCAN DFPT permittivity and Born charges with their ground state (2 atoms, 675 k-points, further k-points of its own for the field's response): 6 s on 4 vCPUs (AMD EPYC).", "phonopy, phonon spectrum and thermal properties from given force constants (2 atoms): 2 s on 4 vCPUs (AMD EPYC).", "phonopy, phonon density of states from given force constants (2 atoms): 3 s on 4 vCPUs (AMD EPYC).", "phonopy, phonon dispersion from given force constants (2 atoms): 2 s on 4 vCPUs (AMD EPYC).", "Together these used 3.5 vCPU-hours."]}}